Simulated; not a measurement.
{"formula": "K4NiPd3O8", "space_group": "C2/m", "property": "relaxed structure and formation energy", "method": {"name": "r²SCAN+U (U = 2.4 eV on Ni)", "program": "dft", "known_error": "On oxides and halides with a U in our tests, it missed measured formation enthalpies by 0.03 eV per atom and volumes by 1% on average. Its competing phases and elements may have used any of our builds. Put on one zero, their energies agreed within 0.13 meV per atom in nine of ten, but about one magnetic run in fifty ended in another state."}, "notes": ["A learned potential took the relaxation's first steps, and DFT finished it. No distortion of lower symmetry was looked for, except any that an order of spins or orbitals brings, so the crystal may be unstable against one.", "The hull is built from a list of measured and predicted phases of these elements, in the same method. Most of those were relaxed by a learned potential and then loosely by DFT, which in a few left the potential's cell as it was.", "The energies of the metals with a U, and of O₂, F₂ and Cl₂, each have a shift that is fitted to measured formation enthalpies.", "A label such as K1 counts that element's sites, in the structure's order.", "The formation energy is relative to bcc K, Ni's fitted energy, fcc Pd (ferromagnetic in r²SCAN, unlike the real metal; the moments lower that metal by about 10 meV per Pd atom) and O₂'s fitted energy.", "Our list of phases has no other structure of this formula, so none was compared.", "In our tests on oxides of divalent Mn or Ni, the gap in r²SCAN with a U was mostly too narrow, by up to 1.8 eV.", "r²SCAN+U can choose the wrong magnetic order, or give one to a crystal that really has none."], "caution": "Some of these results are doubtful; see the notes after them.", "values": {"formation_energy_eV_per_atom": -1.112, "energy_above_hull_meV_per_atom": 78, "band_gap_eV": 0.36, "density_g_per_cm3": 5.19, "volume_Å3_per_atom": 13.24, "magnetic_order": "antiferromagnetic", "kind_of_order_is_decided_in_this_method": false, "net_moment_μB_per_formula_unit": 0.0, "dimensions_of_bonding": 3, "is_polar": false, "nearest_neighbours_Å": {"Pd–O": 2.02, "Ni–O": 2.08, "K–O": 2.45}, "neighbours": {"K1": "6 O (2 at 2.45 and 4 at 2.67 Å)", "K2": "6 O (4 at 2.64 and 2 at 2.71 Å)", "K3": "6 O (2 at 2.57, 2 at 2.61 and 2 at 3.05 Å) [KO₆ octahedron, uneven bonds, angles 74 to 106°]", "Ni": "6 O (4 at 2.08 and 2 at 2.40 Å)", "Pd1": "6 O (4 at 2.04 and 2 at 2.69 Å) [PdO₄ square, angles 83 to 97°]", "Pd2": "6 O (2 at 2.02, 2 at 2.05 and 2 at 2.08 Å) [PdO₆ octahedron, angles 80 to 100°]", "O1": "3 Pd (2 at 2.02 and 1 at 2.69 Å, the nearest two 100° apart) and 3 K (1 at 2.45 and 2 at 2.61 Å)", "O2": "2 Pd at 2.05 Å (98° apart), 1 Ni at 2.40 Å and 3 K (2 at 2.57 and 1 at 2.71 Å)", "O3": "2 Pd at 2.04 and 2.08 Å, 1 Ni at 2.08 Å and 3 K (1 at 2.64, 1 at 2.67 and 1 at 3.05 Å)"}, "shortest_distances_of_other_pairs_Å": {"K–K": 3.1, "Ni–Pd": 3.1, "Pd–Pd": 3.1, "K–Ni": 3.38, "K–Pd": 3.38}, "lowest_mixture_of_other_formulas": [{"formula": "K2NiPd2O6", "space_group": "C2/m", "share_of_atoms": 0.458, "formation_energy_eV_per_atom": -1.152, "structure_is_by_analogy": true}, {"formula": "K3Pd2O4", "space_group": "Cmcm", "share_of_atoms": 0.375, "formation_energy_eV_per_atom": -1.224, "structure_is_from": "the Materials Project"}, {"formula": "K2PdO3", "space_group": "P6_3/mcm", "share_of_atoms": 0.125, "formation_energy_eV_per_atom": -1.21, "structure_is_from": "Alexandria"}, {"formula": "NiO", "space_group": "Fm-3m", "share_of_atoms": 0.042, "formation_energy_eV_per_atom": -1.234, "structure_is_from": "the Materials Project"}], "energy_above_that_mixture_meV_per_atom": 78}, "structure": {"cell": {"a": 11.779, "b": 6.2, "c": 6.755, "beta": 120.86}, "sites": [["K", "2a", 0, 0, 0], ["K", "2b", 0, 0.5, 0], ["K", "4e", 0.25, 0.25, 0], ["Ni", "2c", 0, 0, 0.5], ["Pd", "2d", 0, 0.5, 0.5], ["Pd", "4f", 0.25, 0.25, 0.5], ["O", "4i", 0.2353, 0, 0.2964], ["O", "4i", 0.2371, 0, 0.6858], ["O", "8j", 0.0461, 0.2547, 0.3533]], "relaxed_in": "r²SCAN+U (U = 2.4 eV on Ni)", "before_relaxation": {"source": "a calculated one from the Alexandria database", "space_group": "C2/m", "cell": {"a": 12.062, "b": 6.299, "c": 6.813, "beta": 120.96}, "sites": [["K", "2a", 0, 0, 0], ["K", "2b", 0, 0.5, 0], ["K", "4e", 0.25, 0.25, 0], ["Ni", "2c", 0, 0, 0.5], ["Pd", "2d", 0, 0.5, 0.5], ["Pd", "4f", 0.25, 0.25, 0.5], ["O", "4i", 0.2346, 0, 0.2943], ["O", "4i", 0.239, 0, 0.6884], ["O", "8j", 0.0466, 0.2546, 0.356]]}}, "notes_on_the_results": {"notes": ["Through its 6 O, Ni shares edges with 6 Pd. Through its 6 O, each Pd shares edges with 2 Ni and 4 Pd. That count leaves out K.", "The magnetic order is undecided, since the lowest states are too close to rank with confidence.", "Occupations of the d shells' natural orbitals, out of 1 for each spin, with U = 2.4 eV on Ni: Ni, majority 1.00 × 3, 0.99 × 2 and minority 1.00, 0.99 × 2, 0.18, 0.11.", "The electrons with a U may settle in several states, and this is the lowest that a search found in this cell.", "Whether the band gap is direct is left open, since the calculated cell, of 32 atoms, is nearly 4 copies of a smaller one, whose bands it folds together."]}, "run_times": {"relaxation_and_ground_state": ["The learned potential PET-OMat, first guess at the structure, which DFT may not use (16 atoms): 7 s on 4 vCPUs (AMD EPYC).", "r²SCAN+U single point, 3 runs (16 atoms): from 7 s (100 k-points, light settings) to 9 s (48 k-points, spin-polarised) on 4 vCPUs (AMD EPYC), summing to 25 s.", "r²SCAN+U single point, 14 runs (spin-polarised): from 7 s (16 atoms, 128 k-points, light settings) to 76 s (32 atoms, 60 k-points, light settings) on 16 vCPUs, summing to 5.1 min.", "r²SCAN+U search for the lowest filling of the orbitals, 2 runs (spin-polarised, light settings): 25 s (16 atoms, 16 k-points) and 25 s (32 atoms, 8 k-points) on 4 vCPUs (AMD EPYC).", "r²SCAN+U relaxation (16 atoms, 100 k-points, spin-polarised, 6 steps): 39 s on 16 vCPUs (Intel Xeon).", "r²SCAN+U single point with band energies, 3 runs (32 atoms, 108 k-points, spin-polarised): from 44 s (bands at 29 k-points) to 3.2 min (bands at 176 k-points) on 16 vCPUs, summing to 5.0 min.", "Together these used 3.0 vCPU-hours."]}}